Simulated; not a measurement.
{"formula": "V5Al8", "space_group": "Cm", "property": "relaxed structure and formation energy", "method": {"name": "r²SCAN", "program": "dft", "known_error": "On magnetic metals in our tests, it missed measured formation enthalpies by 0.08 eV per atom and volumes by 2% on average. Its competing phases and elements may have used any of our builds. Put on one zero, their energies agreed within 0.13 meV per atom in nine of ten, but about one magnetic run in fifty ended in another state."}, "notes": ["A learned potential took the relaxation's first steps, and DFT finished it. No distortion of lower symmetry was looked for, except any that an order of spins or orbitals brings, so the crystal may be unstable against one.", "In our tests the cohesive energies of 22 transition metals missed by 0.4 eV per atom on average, and a compound carries its elements' errors in proportion.", "The states at the Fermi level are averaged over about 0.1 eV.", "A label such as V1 counts that element's sites, in the structure's order.", "The formation energy is relative to bcc V and fcc Al.", "The relaxed crystal is itself among the listed phases, one from the Materials Project."], "caution": "Some of these results are doubtful; see the notes after them.", "values": {"formation_energy_eV_per_atom": -0.248, "energy_above_hull_meV_per_atom": 96, "cohesive_energy_eV_per_atom": 4.26, "band_gap_eV": 0.0, "states_at_fermi_level_per_eV_per_atom": 0.42, "unenhanced_sommerfeld_coefficient_mJ_per_K2_per_mol_of_atoms": 0.98, "density_g_per_cm3": 4.04, "volume_Å3_per_atom": 14.88, "magnetic_order": "ferrimagnetic", "kind_of_order_is_decided_in_this_method": false, "net_moment_μB_per_formula_unit": 0.66, "dimensions_of_bonding": 3, "is_polar": true, "nearest_neighbours_Å": {"V–V": 2.56, "V–Al": 2.59, "Al–Al": 2.64}, "neighbours": {"V1": "3 V (2 at 2.56 and 1 at 2.61 Å) and 9 Al at 2.63 to 2.77 Å [icosahedron]", "V2": "8 V at 2.60 to 2.68 Å and 4 Al (2 at 2.62 and 2 at 2.70 Å) [icosahedron]", "V3": "6 V at 2.59 to 2.67 Å and 6 Al (2 at 2.62, 2 at 2.67 and 2 at 2.71 Å) [icosahedron]", "V4": "7 Al at 2.59 to 2.72 Å and 5 V (2 at 2.63, 1 at 2.68 and 2 at 2.75 Å) [icosahedron]", "V5": "4 V at 2.59 to 2.81 Å and 8 Al at 2.61 to 2.74 Å [icosahedron]", "V6": "4 V at 2.64 to 2.81 Å and 9 Al at 2.67 to 3.13 Å", "V7": "7 V at 2.56 to 2.69 Å and 5 Al (2 at 2.62, 1 at 2.67 and 2 at 2.72 Å) [icosahedron]", "Al1": "3 V (1 at 2.60, 1 at 2.62 and 1 at 2.63 Å) and 8 Al at 2.77 to 3.11 Å", "Al2 and Al3": "4 V at 2.62 to 2.77 Å and 9 Al at 2.65 to 3.23 Å", "Al4": "5 V at 2.59 to 2.74 Å and 8 Al (5 at 2.77 to 2.82 and 3 at 3.23 to 3.29 Å)", "Al5": "5 V at 2.63 to 2.82 Å and 6 Al at 2.71 to 3.11 Å", "Al6": "5 V (4 at 2.66 to 2.77 and 1 at 3.13 Å) and 6 Al at 2.66 to 2.92 Å", "Al7": "8 Al at 2.64 to 3.11 Å and 5 V at 2.67 to 2.76 Å", "Al8": "7 Al at 2.64 to 2.91 Å and 4 V at 2.67 to 2.99 Å", "Al9": "4 V (1 at 2.61, 2 at 2.62 and 1 at 2.78 Å) and 8 Al at 2.78 to 3.24 Å", "Al10": "4 V at 2.65 to 2.71 Å and 7 Al at 2.77 to 3.03 Å"}, "lowest_mixture_of_other_formulas": [{"formula": "VAl", "space_group": "P2_1/m", "share_of_atoms": 0.538, "formation_energy_eV_per_atom": -0.351, "structure_is_from": "OQMD"}, {"formula": "VAl3", "space_group": "I4/mmm", "share_of_atoms": 0.462, "formation_energy_eV_per_atom": -0.336, "structure_is_from": "the Materials Project"}], "energy_above_that_mixture_meV_per_atom": 96}, "measured": ["Measured on V5Al8 (I-43m): band gap 0 eV (metallic, no gap).", "Measured on Al8V5 (gamma-brass, Cu5Zn8 type, I-43m): density 3.97 g/cm³ (single crystal).", "Measured on V5Al8 (I-43m): formation enthalpy -293 kJ/mol (298 K).", "Measured on V5Al8 (I-43m): formation enthalpy -70 kcal/mol (298 K)."], "structure": {"cell": {"a": 9.098, "b": 13.03, "c": 7.912, "beta": 124.42}, "sites": [["V", "2a", 0, 0, 0], ["V", "2a", 0.0078, 0, 0.4713], ["V", "2a", 0.2105, 0, 0.8741], ["V", "2a", 0.6622, 0, 0.3337], ["V", "4b", 0.1741, 0.1656, 0.6732], ["V", "4b", 0.3273, 0.3281, 0.3135], ["V", "4b", 0.3989, 0.4009, 0.6712], ["Al", "2a", 0.3479, 0, 0.2683], ["Al", "2a", 0.3557, 0, 0.6666], ["Al", "2a", 0.6469, 0, 0.6673], ["Al", "2a", 0.7545, 0, 0.0783], ["Al", "4b", 0.0679, 0.3225, 0.4035], ["Al", "4b", 0.1273, 0.133, 0.3139], ["Al", "4b", 0.1766, 0.1768, 0.0204], ["Al", "4b", 0.3196, 0.3254, 0.9308], ["Al", "4b", 0.447, 0.2042, 0.6538], ["Al", "4b", 0.4885, 0.1306, 0.0179]], "relaxed_in": "r²SCAN", "before_relaxation": {"source": "a calculated one from the Alexandria database", "space_group": "Cm", "cell": {"a": 9.141, "b": 13.134, "c": 7.925, "beta": 124.27}, "sites": [["V", "2a", 0, 0, 0], ["V", "2a", 0.0087, 0, 0.4703], ["V", "2a", 0.2121, 0, 0.8739], ["V", "2a", 0.6612, 0, 0.3331], ["V", "4b", 0.176, 0.1657, 0.673], ["V", "4b", 0.3288, 0.3295, 0.3119], ["V", "4b", 0.3994, 0.4012, 0.6701], ["Al", "2a", 0.3475, 0, 0.2675], ["Al", "2a", 0.3563, 0, 0.6647], ["Al", "2a", 0.6466, 0, 0.6655], ["Al", "2a", 0.7547, 0, 0.0792], ["Al", "4b", 0.0683, 0.3222, 0.4013], ["Al", "4b", 0.1274, 0.1337, 0.3131], ["Al", "4b", 0.1776, 0.1771, 0.0205], ["Al", "4b", 0.3195, 0.3256, 0.9295], ["Al", "4b", 0.4469, 0.2055, 0.6512], ["Al", "4b", 0.4901, 0.1309, 0.0165]]}}, "notes_on_the_results": {"notes": ["The hull is built from a list of measured and predicted phases of these elements, in the same method. Most of those were relaxed by a learned potential and then loosely by DFT, which in a few left the potential's cell as it was. Where a further search of such a phase's structure and magnetic order ended lower and lowers the hull, that result counts.", "Another structure of this formula, one from the Materials Project in space group Fmm2, lies 52 meV per atom below the crystal. That structure has a formation energy of −0.301 eV per atom and 15.1 Å³ per atom, and is listed with 26 atoms in its primitive cell. On its own mesh of k-points, that structure's gap is zero in r²SCAN.", "The magnetic order is undecided, since the lowest states are too close to rank with confidence. DFT often gives a metal weak moments that the real one lacks, so this one's may not be real."]}, "run_times": {"relaxation_and_ground_state": ["The learned potential PET-OMat, first guess at the structure, which DFT may not use (26 atoms): 15 s on 4 vCPUs (AMD EPYC).", "r²SCAN single point (26 atoms, 3×3×3 k-mesh, spin-polarised): 91 s on 16 vCPUs (Intel Xeon).", "r²SCAN relaxation, 4 runs: from 64 s (26 atoms, 96 k-points, 7 steps) to 3.4 min (26 atoms, 96 k-points, spin-polarised, 7 steps) on 16 vCPUs (Intel Xeon), summing to 10 min.", "r²SCAN single point, 18 runs: from 22 s (26 atoms, 90 k-points, light settings) to 3.1 min (26 atoms, 256 k-points, spin-polarised) on 16 vCPUs (Intel Xeon), summing to 25 min.", "r²SCAN single point with band energies (26 atoms, 240 k-points, bands at 181 k-points, spin-polarised): 2.3 min on 16 vCPUs (Intel Xeon).", "Together these used 11 vCPU-hours."]}}